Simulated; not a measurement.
{"formula": "RbH2PO3", "space_group": "P2_1/c", "property": "point defect", "of": {"defect": "Ca on Rb's site", "site": ["Rb", "4e", 0.0531, 0.0192, 0.2305]}, "method": {"name": "r²SCAN supercell at one k-point, searched from several starting structures in PBEsol, corrected for its size, and set against HSE06's band edges", "program": "VASP 6.6.1, with our DFT code for the band edges and the permittivity, and pydefect 0.10.1 for the correction"}, "notes": ["This Ca has its usual valence at a charge of +1, so at −1 the last electrons may be trapped on the host's atoms beside it. Only the nearest neighbours are listed, so longer bonds may be left out. HSE06 often makes so wide a gap too narrow, by a few tenths of an eV or, in the widest, by over 2 eV, so levels may lie further from one edge or both than is given, and one just inside the true gap may be missed. The edges' error also passes into the formation energies of charged states, and of those with a shallow or localised carrier.", "The remaining notes are on the crystal's structure and ground state.", "The gap in r²SCAN is typically 20 to 30% too narrow, by our tests."], "caution": "Some of these results are doubtful; see the notes after them.", "structure": {"cell": {"a": 7.547, "b": 8.695, "c": 12.535, "beta": 102.59}, "sites": [["Rb", "4e", 0.0531, 0.0192, 0.2305], ["Rb", "4e", 0.3992, 0.2408, 0.4875], ["H", "4e", 0.1945, 0.5906, 0.0187], ["H", "4e", 0.2676, 0.5916, 0.5487], ["H", "4e", 0.2357, 0.1505, 0.6931], ["H", "4e", 0.3704, 0.6384, 0.2444], ["P", "4e", 0.0719, 0.715, 0.0027], ["P", "4e", 0.4738, 0.5022, 0.2529], ["O", "4e", -0.0008, 0.7368, 0.1036], ["O", "4e", 0.062, 0.1891, 0.604], ["O", "4e", 0.1943, 0.6436, 0.4815], ["O", "4e", 0.3297, 0.1291, 0.7612], ["O", "4e", 0.395, 0.0052, 0.1374], ["O", "4e", 0.4497, 0.5149, 0.847]], "relaxed_in": "r²SCAN", "starting_structure": "a measured one from the Crystallography Open Database"}, "values": {"host_band_gap_eV": 8.1, "stable_charges": [1, -1], "transition_levels": [{"charges": "+1/-1", "above_valence_band_eV": 5.97, "below_conduction_band_eV": 2.13}], "formation_energy_with_fermi_level_at_valence_band_top_eV": {"+1": -2.75, "0": 3.58, "-1": 9.2}, "formation_energy_with_fermi_level_in_mid_gap_eV": 1.3, "growth_for_these_energies": {"chemical_potentials_from_elements_at_0_K_eV": {"Ca": -4.93, "Rb": -1.93}, "in_equilibrium_with": ["solid PH₃ from our own calculations", "solid Rb₂HPO₃ (structure by analogy)", "solid RbH₂PO₄ from the Materials Project", "solid RbPO₃ from the Materials Project", "solid Rb₂CaP₂O₇ from OQMD"]}, "capture_of_a_carrier": {"charge_before": -1, "captures": "hole", "zero_phonon_line_eV": 5.62, "relaxation_energy_eV": 2.75, "mean_phonon_energy_meV": null, "huang_rhys_factor": null, "classical_barrier_to_nonradiative_capture_eV": null, "emission_peak_if_radiative_eV": 2.87, "emission_width_at_300_K_eV": 1.0}}, "ground_state": {"method": "r²SCAN", "program": "our DFT code", "energy_above_hull_meV_per_atom": 4, "magnetic_order": "none"}, "notes_on_the_results": {"notes": ["Charges from +1 to −1 were calculated, in a supercell of 112 atoms whose images lie 11.5 Å apart. There, at one mean-value k-point, away from Γ, VASP relaxed 13 defect structures with PBEsol, and then, with r²SCAN, the best at each charge that the defect held. A relaxation stops, often at its first step in the second functional, once it is predicted to gain under 4 meV more in the first or 8 meV in the second, and that gain is counted. One that runs out of steps may have up to 50 meV left. The size correction (after Kumagai and Oba) uses a static permittivity of 4.7 to 5.6 by axis. Of two sites it is on the one that is lowest at a charge of +1, by 0.11 eV in PBEsol. Its other charges were started only there, and on another site its levels may differ.", "Aligned by the mean electrostatic potential, HSE06's valence-band top lies 0.77 eV below r²SCAN's, and its conduction-band bottom 0.25 eV above r²SCAN's, whose gap is 7.08 eV with the supercell's settings. Unless it is said below, a deep level stays put while those edges move, so its depth changes by that edge's shift.", "The level (+1/−1) takes more than one electron at once (negative U), and there the charge 0 lies 0.35 eV higher.", "At a charge of +1, it has 7 O at 2.35 to 3.13 Å, 3 H at 2.60 to 3.56 Å and 1 P at 3.44 Å, where Rb had 8 O at 2.90 to 3.19 Å, 4 H at 2.96 to 3.44 Å and 1 P at 3.53 Å (of which 1 H is now 3.50 Å away and 1 O is now 3.53 Å away), and 3 O atoms have moved 0.6 to 0.8 Å towards the defect's site. At a charge of −1, it has 3 H at 2.11 to 3.32 Å and 5 O at 2.38 to 2.56 Å, where Rb had 8 O at 2.90 to 3.19 Å, 4 H at 2.96 to 3.44 Å and 1 P at 3.53 Å (of which 1 H is now 3.66 Å away, 1 P is now 4.46 Å away and 3 O are now 3.51 to 4.02 Å away), and lies 1.0 Å off the site, and one H atom has moved 1.9 Å off its site.", "By these energies the crystal can't form from H₂ and O₂ at 1000 K and 1 bar (−0.71 eV for H and −1.10 eV for O), so, of the growths that its competing phases allow, the one that needs the least of those gases is taken, whether or not it is the best. These energies put the crystal 4 meV per atom above its competing phases of other formulas, which is within the functional's error, so it is taken as level with them, which narrows the chemical potentials' range or fixes them.", "At a charge of −1 the defect can capture a hole from the valence-band top, which frees 5.62 eV. The atoms then rearrange, by 14.3 amu^½ Å in mass-weighted distance, and give 2.75 eV to phonons, so the emission peaks at 2.87 eV. Of that relaxation, 0.37 eV is the correction for the cell's size, mostly for the ions' polarisation beyond it. The motion and its forces are only those within the cell. An atom moves by 1.5 Å or more, so that distance is too long if a like site lies nearer. By the forces that set off that motion, the phonons' mean energy is 48 meV, and so the Huang–Rhys factor is 58. That makes the band 0.85 eV wide at half its height in the cold, and 1.00 eV at 300 K. The two states' parabolas cross 0.75 eV up, which is the classical barrier to capture without light. Any error in HSE06's gap passes into these energies. This capture is at the level (0/−1), 5.62 eV above the valence-band top and 2.48 eV below the conduction-band bottom. That isn't among the levels above, since the state at a charge of 0 misses being stable by 0.35 eV where it comes nearest. In that state, with one unpaired electron and 80% of the atoms' spin on one P, one O and one H, it has 7 O at 2.34 to 2.63 Å, 3 H at 2.59 to 3.48 Å and 1 P at 3.50 Å, where Rb had 8 O at 2.90 to 3.19 Å, 4 H at 2.96 to 3.44 Å and 1 P at 3.53 Å (of which 1 H is now 3.45 Å away and 1 O is now 3.71 Å away), and 3 O atoms have moved 0.9 to 1.0 Å off their sites. One pair of parabolas doesn't describe so long a move, so the phonons' energy, the Huang–Rhys factor and the barrier can't be trusted. The hole is taken from its band's edge, though by this method it first traps itself in this crystal, by 1.53 eV, which would lower the zero-phonon line by as much. In our tests in GaN, this method's emission peaks were 0.15 to 0.9 eV too low.", "With the Fermi level less than 2.75 eV above the valence-band top its energy is below zero, so it would form until it had pushed the Fermi level back."], "on_the_method": {"known_error": "Twenty donors' levels were 0.15 eV from measured ones on average, but the seven deeper than 0.1 eV were 0.4 off and the worst 1.4; formation energies were 0.5 eV off for Schottky and Frenkel pairs, nearly all in halides, and a like calculation of neutral oxygen vacancies was 0.8 eV off."}}, "run_times": {"this_property": ["Our DFT code, r²SCAN single point (56 atoms, 12 k-points): 10 s on 16 vCPUs (AMD EPYC).", "Our DFT code, HSE06 single point with band energies (56 atoms, 12 k-points, bands at 2 k-points): 3.8 min on 32 vCPUs (AMD EPYC).", "Our DFT code, r²SCAN single point with band energies (56 atoms, 24 k-points, bands at 4 k-points): 12 s on 16 vCPUs (AMD EPYC).", "Our DFT code, r²SCAN DFPT Γ-point phonons, permittivity and Born charges with their ground state (56 atoms, 12 k-points, further k-points of its own for the field's response): 2.8 min on 16 vCPUs (AMD EPYC).", "pydefect, finite-size charge corrections, 13 runs: 2 to 3 s each on 4 vCPUs (AMD EPYC), summing to 32 s.", "Its runs, timed or not, include those on the perfect crystal, and any on an element, but not those behind its hull of competing phases."]}}